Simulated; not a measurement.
{"formula": "LiBr", "space_group": "Fm-3m", "property": "the electronic and static permittivities, Born charges and optical vibrations at Γ", "method": {"name": "the dielectric response, starting from the crystal as relaxed in BLYP", "program": "our DFT code", "run_in": "BLYP", "as_run": ["Our DFT code calculated the response to a field and the vibrations at Γ by perturbation theory in BLYP, for the relaxed crystal."], "by_quantity": ["birefringence: BLYP, of the electrons alone, at long wavelengths; in size", "refractive index: BLYP, of the electrons alone, at long wavelengths"], "in_general": "Perturbation theory gives the electronic permittivity and, except in most magnets, the Born charges. Where it can't take the ground state's functional, another stands in. Harmonic vibrations give the ions' part. Against measurements, r²SCAN's electronic permittivity was typically 5% off (HSE06's 2%), at worst 31% high or 66% low, and the top frequency 3%. Across 120 crystals, r²SCAN's static permittivity was typically 4% off below 20, and 21% above. Our DFT code gives the electrons' response and force constants. A repeat uses VASP. Our own scripts take slopes where runs give only forces or Berry phases, impose symmetry and sum rules, find the modes, and apply Gonze and Lee's formulas."}, "notes": ["Our DFT code calculated the response to a field and the vibrations at Γ by perturbation theory in BLYP, for the relaxed crystal."], "caution": "Some of these results are doubtful; see the notes after them.", "structure": {"cell": {"a": 5.62}, "sites": [["Li", "4a", 0, 0, 0], ["Br", "4b", 0.5, 0.5, 0.5]], "relaxed_in": "BLYP", "starting_structure": "a measured one from the Crystallography Open Database"}, "values": {"electronic_permittivity": 3.23, "static_permittivity": null, "refractive_index": 1.799, "birefringence": 0, "lowest_optical_vibration_at_Γ_in_cm⁻¹": 78, "highest_vibration_at_Γ_without_the_longitudinal_shift_in_cm⁻¹": 78, "highest_vibration_at_Γ_with_the_longitudinal_shift_in_cm⁻¹": 302}, "notes_on_the_results": {"notes": ["Electronic permittivity ε∞, with the ions held: 3.23. Well below the gap and above the vibrations, the mean gives a refractive index of 1.799.", "Born charges in e, as means over directions: Li +1.26, Br −1.26.", "The static permittivity is too unsure to count as a result. It rests on a polar vibration so soft, at 78 cm⁻¹, that a small error in the forces would change it by more than a fifth. As calculated, the static permittivity would be 48.6.", "Optical vibrations at Γ, without the longitudinal shift, in cm⁻¹: 78* (×3). Those marked * are infrared-active. With the field that a long polar wave brings, the highest frequency in any direction is 302 cm⁻¹."], "on_the_method": {"caveats": ["The static permittivity is too unsure to count as a result. It rests on a polar vibration so soft, at 78 cm⁻¹, that a small error in the forces would change it by more than a fifth."]}}, "run_times": {"this_calculation": ["Our DFT code, BLYP DFPT Γ-point phonons, permittivity and Born charges with their ground state (2 atoms, 6×6×6 k-mesh, 6×6×6 k-mesh for the field's response in a reduced basis): 6 s on 4 vCPUs (Intel Xeon)."]}}